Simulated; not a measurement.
{"formula": "Li4NpO5", "space_group": "I4/m", "property": "Mössbauer parameters", "of": {"nucleus": "237Np"}, "method": {"name": "r²SCAN", "program": "dft", "known_error": "In our tests its isomer shifts missed 6 measured ones by 6 mm/s on average, of a range of 92."}, "notes": ["The parameters are for atoms at rest. They are calculated with harder PAW data than usual. Velocities are for the γ ray of 59.54 keV. They are calculated without the U, on the structure and in the magnetic order that r²SCAN+U gave. The coupling is eQVzz, for the ground level's tabulated quadrupole moment Q of +3886 mb (Stone, IAEA, INDC(NDS)-0833, 2021).", "The isomer shift is against NpAl₂, from the density at the nucleus by a straight line that is fitted to the measured shifts of 6 sites. So few sites, of which only one is in a metal, make the known error itself unsure. The one of Np(VI) was missed by 16 mm/s when it was left out of the fit. We haven't compared this nucleus's calculated couplings with measured ones.", "Spin–orbit coupling is left out, which can move the gradients at and beside Np. In our tests it moved some heavy elements' by next to nothing, and Bi's in Bi₂Se₃ by over half.", "The gradients are those of the magnetic state, whose order, uneven filling of the orbitals or slight distortion can give a site a gradient or an asymmetry that the structure's symmetry forbids.", "The line was fitted to shifts from −57 to +35 mm/s, so one outside that range may be further off.", "The remaining notes are on the crystal's structure and ground state.", "The ground state's moments on neptunium are the spins alone, without the orbital moments that spin–orbit coupling brings. The real moments on neptunium, and their order, may be quite different, or they may vanish.", "With spin–orbit coupling a gap in r²SCAN+U is usually too narrow, so it needn't be nearer the real one than the gap without.", "r²SCAN+U can choose the wrong magnetic order, or give one to a crystal that really has none."], "caution": "The crystal's structure or ground state is in some doubt; see the notes after the results.", "values": {"sites": {"Np": {"isomer_shift_mm_per_s": -62, "quadrupole_coupling_mm_per_s": null}}}, "structure": {"cell": {"a": 6.655, "c": 4.42}, "sites": [["Li", "8h", 0.1886, 0.4154, 0], ["Np", "2a", 0, 0, 0], ["O", "2b", 0, 0, 0.5], ["O", "8h", 0.0871, 0.7131, 0]], "relaxed_in": "r²SCAN+U (U = 1 eV on Np)", "starting_structure": "a calculated one from the Materials Project"}, "ground_state": {"method": "r²SCAN+U", "program": "dft", "energy_above_hull_meV_per_atom": 0, "magnetic_order": "antiferromagnetic"}, "notes_on_the_results": {"notes": ["At Np the calculation gives a quadrupole coupling eQVzz of −25.83 mm/s, from Vzz = −13.2 along c (towards a neighbouring O) and η = 0, with Vzz in 10²¹ V/m².", "No quadrupole coupling is given as a value, since the f shell may be partly filled, and this calculation can't be relied on for which of its orbitals are filled.", "No hyperfine field is given, since at Np it usually comes mostly from the 5f electrons' orbital moment, which needs spin–orbit coupling.", "The remaining notes are on the crystal's structure and ground state.", "The electrons with a U may settle in several states, and this is the lowest that a search found in this cell."]}, "run_times": {"this_property": ["r²SCAN single point, 2 runs (40 atoms, spin-polarised): 18 s (3×3×3 k-mesh) and 29 s (96 k-points) on 16 vCPUs (AMD EPYC).", "r²SCAN single point with electric field gradients (40 atoms, 96 k-points, spin-polarised, 800 eV cutoff): 61 s on 16 vCPUs (AMD EPYC).", "Together these used 29 vCPU-minutes."]}}